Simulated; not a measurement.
{"formula": "YScO3", "space_group": "Ibca", "property": "large polarons", "method": {"name": "r²SCAN, by Fröhlich's model and Feynman's solution of it, from the band masses, the Born charges and the vibrations at Γ", "program": "dft", "known_error": "In our tests on six simple semiconductors and halides, the electrons' coupling lay within 20% of the value that follows from measurements in five (listed by Devreese, arXiv:cond-mat/0004497) and was half of it in CuCl (whose measured phonon we took from memory), and holes, edges of d or f bands and compounds of Pb, Bi or Po weren't tested."}, "notes": ["Masses are in electron masses, at the polar phonons' energy from each band edge, and α is the Fröhlich coupling. The model leaves out short-range forces, which can trap a carrier whatever its α.", "Here k is in the reciprocal vectors of the cell that is given.", "The remaining notes are on the crystal's structure and ground state.", "The gap in r²SCAN is typically 20 to 30% too narrow, by our tests."], "caution": "The crystal's structure or ground state is in some doubt; see the notes after the results.", "structure": {"cell": {"a": 10.187, "b": 10.213, "c": 10.293}, "sites": [["Y", "8d", 0.25, 0.0322, 0], ["Y", "8e", 0, 0.25, 0.0361], ["Sc", "8b", 0.25, 0.25, 0.25], ["Sc", "8c", 0.4626, 0, 0.25], ["O", "16f", 0.1098, 0.1505, 0.8744], ["O", "16f", 0.1163, 0.1082, 0.1616], ["O", "16f", 0.1577, 0.1224, 0.6182]], "relaxed_in": "r²SCAN", "starting_structure": "an ordered model of a disordered alloy, made by putting other elements into a structure from the Materials Project or the Crystallography Open Database and relaxing it with the learned potential PET-OMat"}, "values": {"electron_frohlich_coupling": 2.37, "electron_polaron_binding_meV": 187, "electron_polaron_mass_m_e": 1.6, "hole_frohlich_coupling": null, "hole_polaron_binding_meV": null, "hole_polaron_mass_m_e": null, "mean_longitudinal_polar_phonon_meV": 76}, "ground_state": {"method": "r²SCAN", "program": "dft", "energy_above_hull_meV_per_atom": 38, "magnetic_order": "none"}, "notes_on_the_results": {"notes": ["ε∞ is 4.02 and ε₀ is 16.1, and 1/ε∞ − 1/ε₀, as a mean over directions, is 0.187. The longitudinal polar modes that screen most lie between 71 and 84 meV.", "Electrons, at Γ: the conductivity mass is 0.98, and α uses ⟨√m⟩² = 0.90. Summed over the polar modes, α is 2.37, and with a mean phonon of 76 meV the length √(ħ/2mω) is 7.4 Å. The polaron is bound by 187 meV, and its mass is 1.6.", "Holes, at a point near k = (0, 0, 0.35): the conductivity mass is 4.2, and α uses ⟨√m⟩² = 5.0. Summed over the polar modes, α is 5.56, and with a mean phonon of 76 meV the length √(ħ/2mω) is 3.2 Å. The polaron is bound by 469 meV, and its mass is 26. With the band's anisotropy, the coupling adds to the polaron's mass, to first order, as α = 6.15 would in a round band. By direction and band, the masses run from about 1.6 to 10 or more, so one mass stands for them only roughly. The polaron's binding and mass are unsure, since so strongly coupled a carrier may well trap itself and hop, which a large polaron's model doesn't describe. Many carriers would lie further from the edge than the band was followed, so the conductivity mass and the polaron's mass are rough. None of these numbers for the holes counts as a value, since in r²SCAN another valley at a point near k = (0, 0.41, 0), or a flat stretch of the band, lies within 0.05 eV of their edge, and the model leaves that out.", "Each band within 0.12 eV of an edge is calculated out to 0.4 Å⁻¹ from it, and interpolated smoothly between the calculated directions. The conductivity mass is from the carriers' mean squared speed in those bands, by Boltzmann's weights. Their kT is set to two fifths of the phonons' energy, so that a parabolic band's current would be carried at that energy.", "For the coupling and the range of masses, a band is taken as a parabola in each direction, which understates α and the polaron's mass where it flattens further out. Where it doesn't reach the phonons' energy, the parabola is fitted where it comes nearest to that, and is rough. In the coupling, a split-off band counts by its Boltzmann factor at 300 K, or is left out if it's over 0.04 eV away and flat in some direction. A polaron's mass is the conductivity mass times the factor that Feynman's whole solution gives for the ellipsoid that best fits its band.", "The remaining notes are on the crystal's structure and ground state.", "Another structure of this formula, one from the Materials Project in space group Pnma, lies 23 meV per atom below the crystal."]}, "run_times": {"this_property": ["r²SCAN DFPT Γ-point phonons, permittivity and Born charges with their ground state (40 atoms, 3×3×3 k-mesh, 3×3×3 k-mesh for the density and further k-points of its own for the field's response): 7 s on one H100 GPU.", "r²SCAN single point with band energies, 4 runs (40 atoms, 3×3×3 k-mesh): from 10 s (bands at 15 k-points) to 32 s (bands at 105 k-points) on 16 vCPUs (AMD EPYC), summing to 73 s.", "Together these used 19 vCPU-minutes and 7 s of an H100."]}}